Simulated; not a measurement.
{"formula": "CaLa2Cu", "space_group": "P4/mmm", "property": "orbital make-up of the electronic states", "method": {"name": "r²SCAN, with Löwdin's projections of the states", "program": "our DFT code", "known_error": "In our tests on 61 crystals, our DFT code and VASP agreed within 0.05 eV on a centre and 1 point on a share nine times in ten, but another choice of orbitals often changes a share by 10 to 60% of itself, and typically moves a centre by 0.1 eV, or by 0.3 for an early metal's d and 0.7 for a metal's p."}, "notes": ["Our DFT code projects the states on free atoms' orbitals, made orthogonal by Löwdin's method, and our own script averages over energy, so counts and shares are approximate.", "A shell's centre is the mean energy of the middle 80% of its filled states, over all its element's atoms, and its marks are the means around their 10% and 90% points. Its count includes its share of the bonds, so a formally empty shell has one too.", "Energies are from the Fermi level, and states are counted down to −12 eV, or −17 for La 5d. A shell may have gaps between its marks, so its centre is a mean and needn't be a level. Weight in a distant band can pull a mark far out, and the centre too.", "Densities of states are of both spins, and are converged to about 5%, except beside narrow peaks and in dips. Those at the Fermi level are averaged over about 0.1 eV, so beside a steep edge they take in its tail.", "The rest of the states lies in shells that aren't named, such as most elements' outer s, or in no orbital, as between the atoms. Most metals' empty p shells aren't projected on, so their neighbours' counts and shares take in part of that weight.", "The empty d shell of Ca is projected on for the shares, and not for the counts.", "The d shells of Ca and La are wide enough to take in part of the neighbours' states, so their weight in the filled states and at the Fermi level can be too high.", "The f shell of La is empty in the free atom, so its count is mixed in from other states, and its weight in the filled states and at the Fermi level depends much on the projection."], "values": {"filled_shells": {"La 5d": {"electrons_per_atom": 2.5, "centre_eV": -1.43, "lower_mark_eV": -3.5, "upper_mark_eV": -0.2}, "La 4f": {"electrons_per_atom": 0.1, "centre_eV": -1.26, "lower_mark_eV": -3.4, "upper_mark_eV": -0.1}, "Cu 3d": {"electrons_per_atom": 9.7, "centre_eV": -3.15, "lower_mark_eV": -3.4, "upper_mark_eV": -2.8}}, "states_at_the_fermi_level_per_eV_per_atom": 0.89, "mean_states_per_eV_per_atom_in_ranges_from_the_fermi_level": {"−1.5 to 0 eV": 0.89, "−0.3 to 0 eV": 0.98, "0 to 0.3 eV": 1.3, "0 to 1.5 eV": 1.65}, "shares_at_the_fermi_level_percent": {"La 5d": 58, "Ca 3d": 15, "La 4f": 6, "Cu 3d": 5, "the rest": 17}, "states_at_the_fermi_level_per_eV_per_atom_of_its_element": {"Ca 3d": 0.52, "La 5d": 1.04, "La 4f": 0.098, "Cu 3d": 0.17}}, "structure": {"cell": {"a": 3.759, "c": 9.371}, "sites": [["Ca", "1a", 0, 0, 0], ["La", "2h", 0.5, 0.5, 0.3301], ["Cu", "1b", 0, 0, 0.5]], "relaxed_in": "r²SCAN", "starting_structure": "a calculated one from the Alexandria database"}, "ground_state": {"method": "r²SCAN", "program": "our DFT code", "energy_above_hull_meV_per_atom": 53, "magnetic_order": "none"}, "notes_on_the_results": {"notes": ["Within 1.5 eV of the Fermi level the density of states, per eV and atom and averaged over about 0.1 eV, is highest (2.68) at the upper end of that range. Within 1.5 eV of the Fermi level it is lowest (0.60) at −0.65 eV."]}, "run_times": {"this_property": ["Our DFT code, r²SCAN single point with density of states, 2 runs (4 atoms, 400 k-points, 2,268-point k-mesh for the density of states): 33 to 34 s each on 4 vCPUs (Intel Xeon).", "Of these, the runs added for the analysis of the shells (methods run: r²SCAN) used 2.2 vCPU-minutes.", "Of these, the runs added for the analysis of the Fermi level (methods run: r²SCAN) used 2.3 vCPU-minutes.", "A calculation may also rest on runs that weren't added for it."]}}